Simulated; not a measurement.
{"formula": "Y3Au4In7", "space_group": "C2/m", "property": "relaxed structure and formation energy", "method": {"name": "r²SCAN", "program": "our DFT code", "known_error": "On alloys and other crystals with few anions or none in our tests, it missed measured formation enthalpies by 0.05 eV per atom and volumes by 1.5% on average. Its competing phases and elements may have used any of our builds. Put on one zero, their energies agreed within 0.13 meV per atom in nine of ten, but about one magnetic run in fifty ended in another state."}, "notes": ["A learned potential took the relaxation's first steps, and DFT finished it. No distortion of lower symmetry was looked for, except any that an order of spins or orbitals brings, so the crystal may be unstable against one.", "The values with spin–orbit coupling rest on a further run, with no atom moved. All the others leave it out. In our tests on six compounds, our DFT code and VASP differed by 0.01 eV per atom on average in the coupling's effect on the formation energy.", "The hull is built from a list of measured and predicted phases of these elements, in the same method. Most of those were relaxed by a learned potential and then loosely by DFT, which in a few left the potential's cell as it was.", "In our tests the cohesive energies of 22 transition metals missed by 0.4 eV per atom on average, and a compound carries its elements' errors in proportion.", "The states at the Fermi level are averaged over about 0.1 eV.", "A label such as Y1 counts that element's sites, in the structure's order.", "The formation energy is relative to hcp Y (ferromagnetic in r²SCAN, unlike the real metal; the moments lower that metal by about 40 meV per Y atom), fcc Au and tetragonal In.", "Our list of phases has no other structure of this formula, so none was compared."], "values": {"formation_energy_eV_per_atom": -0.603, "energy_above_hull_meV_per_atom": 37, "cohesive_energy_eV_per_atom": 3.66, "band_gap_eV": 0.0, "states_at_fermi_level_per_eV_per_atom": 0.32, "unenhanced_sommerfeld_coefficient_mJ_per_K2_per_mol_of_atoms": 0.74, "density_g_per_cm3": 9.65, "volume_Å3_per_atom": 22.83, "magnetic_order": "none", "formation_energy_with_spin_orbit_eV_per_atom": -0.622, "band_gap_with_spin_orbit_eV": 0.0, "states_at_fermi_level_with_spin_orbit_per_eV_per_atom": 0.31, "dimensions_of_bonding": 3, "is_polar": false, "nearest_neighbours_Å": {"Au–In": 2.67, "Y–Au": 3.19}, "neighbours": {"Y1": "6 Au (4 at 3.19 and 2 at 3.50 Å) and 6 In (4 at 3.58 and 2 at 3.67 Å)", "Y2": "4 Au (2 at 3.21 and 2 at 3.30 Å) and 10 In at 3.25 to 3.66 Å", "Au1": "6 In at 2.75 to 2.89 Å and 3 Y (2 at 3.21 and 1 at 3.50 Å)", "Au2": "5 In at 2.67 to 2.88 Å and 4 Y (2 at 3.19 and 2 at 3.30 Å)", "In1": "2 Au at 2.85 Å, 6 In (4 at 3.12 and 2 at 3.31 Å) and 4 Y at 3.43 Å [cuboctahedron]", "In2": "3 Au (2 at 2.85 and 1 at 2.88 Å), 5 In (2 at 3.09, 2 at 3.19 and 1 at 3.31 Å) and 4 Y (2 at 3.39, 1 at 3.49 and 1 at 3.67 Å)", "In3": "4 Au (1 at 2.67, 2 at 2.75 and 1 at 2.78 Å), 1 In at 2.94 Å and 5 Y (2 at 3.25, 2 at 3.58 and 1 at 3.66 Å)", "In4": "3 Au (1 at 2.75 and 2 at 2.89 Å), 5 In (1 at 2.94, 2 at 3.09 and 2 at 3.12 Å) and 2 Y at 3.39 and 3.43 Å"}, "lowest_mixture_of_other_formulas": [{"formula": "YAuIn", "space_group": "P-62m", "share_of_atoms": 0.536, "formation_energy_eV_per_atom": -0.868, "structure_is_from": "the Materials Project"}, {"formula": "AuIn2", "space_group": "Fm-3m", "share_of_atoms": 0.321, "formation_energy_eV_per_atom": -0.312, "structure_is_from": "the Materials Project"}, {"formula": "YIn3", "space_group": "Pm-3m", "share_of_atoms": 0.143, "formation_energy_eV_per_atom": -0.528, "structure_is_from": "the Materials Project"}], "energy_above_that_mixture_meV_per_atom": 37}, "structure": {"cell": {"a": 17.129, "b": 4.432, "c": 10.61, "beta": 127.47}, "sites": [["Y", "2a", 0, 0, 0], ["Y", "4i", 0.3079, 0, 0.3003], ["Au", "4i", 0.1269, 0, 0.838], ["Au", "4i", 0.3519, 0, 0.7498], ["In", "2c", 0, 0, 0.5], ["In", "4i", 0.1666, 0, 0.4356], ["In", "4i", 0.3264, 0, 0.9746], ["In", "4i", 0.4908, 0, 0.6971]], "relaxed_in": "r²SCAN", "before_relaxation": {"source": "a guess, made by putting other elements into a known structure and scaling its cell", "space_group": "C2/m", "cell": {"a": 16.972, "b": 4.576, "c": 10.216, "beta": 126.24}, "sites": [["Y", "2a", 0, 0, 0], ["Y", "4i", 0.3112, 0, 0.3057], ["Au", "4i", 0.1285, 0, 0.8519], ["Au", "4i", 0.3476, 0, 0.7326], ["In", "2c", 0, 0, 0.5], ["In", "4i", 0.1607, 0, 0.4299], ["In", "4i", 0.3245, 0, 0.968], ["In", "4i", 0.4967, 0, 0.7058]]}}, "notes_on_the_results": {"notes": ["No lower state came from starting with parallel or opposed spins."]}, "run_times": {"relaxation_and_ground_state": ["The learned potential PET-MAD, first guess at the structure, which DFT may not use (14 atoms): 13 s on 4 vCPUs (AMD EPYC).", "Our DFT code, r²SCAN single point, 3 runs (14 atoms): from 34 s (120 k-points, light settings) to 43 s (40 k-points, spin-polarised) on 4 vCPUs (Intel Xeon), summing to 1.9 min.", "Our DFT code, r²SCAN single point, 11 runs: from 10 s (14 atoms, 120 k-points, spin-polarised, light settings) to 35 s (28 atoms, 60 k-points, spin-polarised, light settings) on 16 vCPUs, summing to 4.0 min.", "Our DFT code, r²SCAN relaxation, 2 runs (14 atoms): 18 s (135 k-points, 6 steps) and 65 s (288 k-points, 4 steps) on 16 vCPUs.", "Our DFT code, r²SCAN single point with band energies (14 atoms, 135 k-points, bands at 218 k-points): 31 s on 16 vCPUs (AMD EPYC).", "Our DFT code, r²SCAN single point with density of states (14 atoms, 81 k-points, 648-point k-mesh for the density of states): 10 s on 16 vCPUs (AMD EPYC).", "Our DFT code, r²SCAN+SOC single point with density of states (14 atoms, 81 k-points, 648-point k-mesh for the density of states): 59 s on 16 vCPUs (AMD EPYC).", "Together these used 2.0 vCPU-hours."]}}